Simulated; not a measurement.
{"formula": "Fr2LiMoI6", "space_group": "Fm-3m", "property": "Bader charges", "method": {"name": "r²SCAN+U+rVV10 (U = 2.7 eV on Mo), with Bader's analysis of the density", "program": "our DFT code", "known_error": "In our tests on over 100 crystals, our DFT code's and VASP's mean charges of an element differed by 0.01 e in the median, and by about 0.3 e at most, in perchlorates, where our DFT code's match a calculation with all the electrons."}, "notes": ["A Bader charge is not an oxidation state: in a salt it's usually smaller, and in an alloy it also counts how the atoms share the space.", "Our own script averages the atoms' charges, and gives any maximum of the density on a bond between two like atoms of a non-metal or metalloid to those atoms.", "The values leave out spin–orbit coupling.", "The remaining notes are on the crystal's structure and ground state.", "Nearly all the compounds of Fr from which the hull is built are copies of like elements' compounds, so a missing competing phase is likelier than usual.", "r²SCAN+U+rVV10 can choose the wrong magnetic order, or give one to a crystal that really has none."], "caution": "The crystal's structure or ground state is in some doubt; see the notes after the results.", "values": {"mean_charges_e": {"Fr": 0.84, "Li": 0.92, "Mo": 1.29, "I": -0.65}, "mean_basin_volumes_Å3": {"Fr": 43.6, "Li": 4.3, "Mo": 16.9, "I": 47.6}}, "structure": {"cell": {"a": 11.637}, "sites": [["Fr", "8c", 0.25, 0.25, 0.25], ["Li", "4a", 0, 0, 0], ["Mo", "4b", 0.5, 0.5, 0.5], ["I", "24e", 0.256, 0, 0]], "relaxed_in": "r²SCAN+U+rVV10 (U = 2.7 eV on Mo)", "starting_structure": "a guess, made by putting other elements into another crystal's structure, with its cell estimated from like compounds, by learned potentials and a fit to DFT's volumes"}, "ground_state": {"method": "r²SCAN+U+rVV10", "program": "our DFT code", "energy_above_hull_meV_per_atom": 22, "magnetic_order": "antiferromagnetic"}, "notes_on_the_results": {"notes": ["The remaining notes are on the crystal's structure and ground state.", "The ground state's band edges weren't searched for again with spin–orbit coupling, so its gap with that may be too wide.", "The gap in r²SCAN+U+rVV10 may be too narrow, but a U on Mo or W can also open a gap in a crystal that is really a metal."]}, "run_times": {"this_property": ["Our DFT code, r²SCAN+U+rVV10 single point with Bader charges (20 atoms, 64 k-points, spin-polarised): 76 s on 16 vCPUs (Intel Xeon)."]}}